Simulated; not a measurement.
{"formula": "CaCuAl", "space_group": "P-62m", "property": "plasma frequency and Fermi velocity", "method": {"name": "r²SCAN", "program": "The DFT code and BoltzTraP2 26.3.1", "known_error": "In our tests on 28 metals, its plasma frequencies missed the measured ones by 13% in the median and were mostly too high, most of all in the magnets Fe and FeSn, at 1.7 and 2.6 times the measured."}, "notes": ["BoltzTraP2 interpolated the bands from 4256 irreducible k-points. The sums over the Fermi surface are at 300 K, without spin–orbit coupling. The plasma frequency is Drude's, unscreened. All electrons are taken to have one mean free path λ, which isn't calculated. Correlations that make electrons heavier are left out."], "caution": "The crystal's structure or ground state is in some doubt; see the notes after the results.", "structure": {"cell": {"a": 7.018, "c": 4.168}, "sites": [["Ca", "3f", 0.4156, 0, 0], ["Cu", "1a", 0, 0, 0], ["Cu", "2d", "1/3", "2/3", 0.5], ["Al", "3g", 0.7705, 0, 0.5]], "relaxed_in": "r²SCAN", "starting_structure": "a calculated one from the Alexandria database"}, "values": {"plasma_frequency_eV": 5.04, "rms_fermi_velocity_1e5_m_per_s": 6.43, "resistivity_times_mean_free_path_1e-16_ohm_m2": 13.8, "lowest_plasma_frequency_eV": 4.8, "highest_plasma_frequency_eV": 5.15, "resistivity_times_mean_free_path_along_best_axis_1e-16_ohm_m2": 13.4, "resistivity_times_mean_free_path_along_worst_axis_1e-16_ohm_m2": 14.0}, "ground_state": {"method": "r²SCAN", "program": "dft", "energy_above_hull_meV_per_atom": 47, "magnetic_order": "none"}, "notes_on_the_results": {"notes": ["The plasma frequency is 5.15 eV in the ab plane and 4.80 along c, with a root mean square of 5.04. On their own k-mesh, these sums have 0.46 states per eV and atom at the Fermi level.", "The resistivity times λ is 14.0 × 10⁻¹⁶ Ω m² in the ab plane and 13.4 along c, with a harmonic mean of 13.8.", "The remaining notes are on the crystal's structure and ground state.", "Another structure of this formula, one built by analogy with a form of CaAuAl, in space group Pnma, lies 42 meV per atom below the crystal."]}, "run_times": {"this_property": ["r²SCAN single point with band energies (9 atoms, 360 k-points, bands at 48 k-points): 16 s on 4 vCPUs (AMD EPYC).", "r²SCAN single point with band energies, 13 runs (9 atoms, 360 k-points): from 8 s (bands at 252 k-points) to 64 s (bands at 1,419 k-points) on 16 vCPUs, summing to 5.8 min.", "BoltzTraP2, band interpolation and Boltzmann transport, 5 runs (9 atoms, 6 bands): from 5 s (48 irreducible k-points) to 30 s (1,610 irreducible k-points) on 4 vCPUs (AMD EPYC), summing to 64 s.", "BoltzTraP2, band interpolation and Boltzmann transport (9 atoms, 6 bands, 4,256 irreducible k-points): 1.8 min on 32 vCPUs (AMD EPYC).", "Together these used 2.6 vCPU-hours."]}}